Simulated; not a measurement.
{"formula": "CuNiCo4S8", "space_group": "F-43m", "property": "orbital make-up of the electronic states", "method": {"name": "r²SCAN, with Löwdin's projections of the states", "program": "our DFT code", "known_error": "In our tests on 61 crystals, our DFT code and VASP agreed within 0.05 eV on a centre and 1 point on a share nine times in ten, but another choice of orbitals often changes a share by 10 to 60% of itself, and typically moves a centre by 0.1 eV, or by 0.3 for an early metal's d and 0.7 for a metal's p."}, "notes": ["Our DFT code projects the states on free atoms' orbitals, made orthogonal by Löwdin's method, and our own script averages over energy, so counts and shares are approximate.", "A shell's centre is the mean energy of the middle 80% of its filled states, over all its element's atoms, and its marks are the means around their 10% and 90% points. Its count includes its share of the bonds, so a formally empty shell has one too.", "Energies are from the Fermi level, and states are counted down to −12 eV, or −17 for S 3p. A shell may have gaps between its marks, so its centre is a mean and needn't be a level. Weight in a distant band can pull a mark far out, and the centre too.", "Densities of states are of both spins, and are converged to about 5%, except beside narrow peaks and in dips. Those at the Fermi level are averaged over about 0.1 eV, so beside a steep edge they take in its tail.", "The rest of the states lies in shells that aren't named, such as most elements' outer s, or in no orbital, as between the atoms. Most metals' empty p shells aren't projected on, so their neighbours' counts and shares take in part of that weight.", "The remaining notes are on the crystal's structure and ground state.", "Without a U, r²SCAN can turn an insulating sulfide or selenide with moments into a metal, as r²SCAN did GaV₄S₈ in our tests, though most such metals had no gap in HSE06 either."], "caution": "The crystal's structure or ground state is in some doubt; see the notes after the results.", "structure": {"cell": {"a": 9.388}, "sites": [["Cu", "4a", 0, 0, 0], ["Ni", "4c", 0.25, 0.25, 0.25], ["Co", "16e", 0.6257, 0.6257, 0.6257], ["S", "16e", 0.3849, 0.3849, 0.3849], ["S", "16e", 0.8629, 0.8629, 0.8629]], "relaxed_in": "r²SCAN", "starting_structure": "a calculated one from the Materials Project"}, "values": {"filled_shells": {"Cu 3d": {"electrons_per_atom": 9.6, "centre_eV": -2.86, "lower_mark_eV": -4.7, "upper_mark_eV": -1.5}, "Ni 3d": {"electrons_per_atom": 8.6, "centre_eV": -2.18, "lower_mark_eV": -4.5, "upper_mark_eV": -0.7}, "Co 3d": {"electrons_per_atom": 7.7, "centre_eV": -1.99, "lower_mark_eV": -4.6, "upper_mark_eV": -0.7}, "S 3p": {"electrons_per_atom": 4.5, "centre_eV": -4.21, "lower_mark_eV": -6.5, "upper_mark_eV": -1.2}}, "states_at_the_fermi_level_per_eV_per_atom": 0.42, "mean_states_per_eV_per_atom_in_ranges_from_the_fermi_level": {"−1.5 to 0 eV": 1.11, "−0.3 to 0 eV": 0.47, "0 to 0.3 eV": 0.46, "0 to 1.5 eV": 0.31}, "shares_at_the_fermi_level_percent": {"S 3p": 42, "Co 3d": 29, "Ni 3d": 20, "Cu 3d": 4, "the rest": 5}, "states_at_the_fermi_level_per_eV_per_atom_of_its_element": {"Cu 3d": 0.21, "Ni 3d": 1.21, "Co 3d": 0.42, "S 3p": 0.31}}, "ground_state": {"method": "r²SCAN", "program": "our DFT code", "energy_above_hull_meV_per_atom": 2, "magnetic_order": "antiferromagnetic"}, "notes_on_the_results": {"notes": ["Within 1.5 eV of the Fermi level the density of states, per eV and atom and averaged over about 0.1 eV, is highest (2.51) at −1.25 eV. It stays above half of that from −1.48 to −0.98 eV. Unaveraged, it is under 0.002, as in a gap or a very light band, from about +0.62 to +0.97 eV.", "The remaining notes are on the crystal's structure and ground state.", "Only some starts reach its moments, and DFT often gives such a metal moments that the real one lacks, so this one's may not be real."]}, "run_times": {"this_property": ["Our DFT code, r²SCAN single point with density of states (28 atoms, 7×7×7 k-mesh, 12×12×12 k-mesh for the density of states, spin-polarised): 4.8 min on 16 vCPUs (AMD EPYC)."]}}